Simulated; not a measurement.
{"formula": "CoV3O8", "space_group": "Iba2", "property": "refractive index and optical absorption", "method": {"name": "r²SCAN+U by independent particles, moved to HSE06's gap, without excitons, local fields, phonons or spin–orbit coupling", "program": "dft", "known_error": "We have no test on magnets, and in our tests on 54 other crystals with direct gaps over 1.2 eV, it missed the refractive index measured below the gap by 3% on average."}, "notes": ["In a magnet one shift for all transitions is crude, and those within an ion's own shell, which colour many such crystals, are missing.", "The onsets share the error of HSE06's gap. In our tests on 44 magnetic insulators of 3d metals, HSE06 missed the measured gap, mostly an edge of absorption, by 0.7 eV on average, and was usually too wide.", "The remaining notes are on the crystal's structure and ground state.", "In our tests on oxides, the gap in r²SCAN with a U missed measured ones by 0.5 eV on average, and was about as often too wide as too narrow.", "r²SCAN+U can choose the wrong magnetic order, or give one to a crystal that really has none."], "caution": "The crystal's structure or ground state is in some doubt; see the notes after the results.", "structure": {"cell": {"a": 9.84, "b": 14.275, "c": 8.431}, "sites": [["Co", "8c", 0.1732, 0.1568, 0], ["V", "8c", 0.0562, 0.2978, 0.3081], ["V", "8c", 0.1594, 0.1505, 0.6186], ["V", "8c", 0.1679, 0.477, 0.8133], ["O", "8c", 0.0113, 0.1112, 0.5629], ["O", "8c", 0.0177, 0.4201, 0.3166], ["O", "8c", 0.0868, 0.2321, 0.7993], ["O", "8c", 0.146, 0.2635, 0.4711], ["O", "8c", 0.1508, 0.2729, 0.1464], ["O", "8c", 0.2209, 0.4174, 0.6606], ["O", "8c", 0.2245, 0.0807, 0.8019], ["O", "8c", 0.2256, 0.4237, 0.9758]], "relaxed_in": "r²SCAN+U (U = 2.3 eV on Co and 1 eV on V)", "starting_structure": "a calculated one from the Materials Project"}, "values": {"refractive_index_at_long_wavelengths": 2.21, "electronic_permittivity": 4.87, "refractive_index_at_589_nm": 2.31, "refractive_index_at_589_nm_by_polarisation": {"along a": 2.33, "along b": 2.24, "along c": 2.35}, "birefringence_at_long_wavelengths": 0.094, "birefringence_at_589_nm": 0.108, "abbe_number": 15, "onset_of_direct_absorption_at_1_per_μm_eV": 3.09, "onset_above_band_gap_eV": 0.11, "onset_of_direct_absorption_at_10_per_μm_eV": 3.92, "direct_absorption_at_589_nm_per_μm": 0, "efficiency_of_an_ideal_solar_cell_0.5_μm_thick_by_direct_absorption_percent": 3.6}, "ground_state": {"method": "r²SCAN+U", "program": "dft", "energy_above_hull_meV_per_atom": 0, "magnetic_order": "antiferromagnetic", "kind_of_order_is_decided_in_this_method": false}, "notes_on_the_results": {"notes": ["Every transition is moved up by 1.31 eV, which makes the least direct gap 3.00 eV, as in HSE06. That is also its band gap, to within 0.02 eV.", "The transition across r²SCAN+U's least direct gap, at Γ, is forbidden or nearly so: its Kane energy 2|p|²/m is under 0.01 eV. The first transition at that point whose mean Kane energy is 1 eV or more lies 2.21 eV higher.", "The polarisations' onsets lie close together: their spread, from where one reaches 1 per μm to where all do, is 0.06 eV.", "Up to 10 eV, the mean ε₂, smoothed by 0.1 eV, has a peak of 6.3 at 6.2 eV.", "Sunlight (AM1.5G) offers 2.0 mA/cm² above the band gap of 2.98 eV, of which a film 500 nm thick on a mirror, with no reflection at its front, absorbs 1.5. With only the radiative loss of a perfect absorber with that gap, a film's efficiency would be 3.6%.", "The remaining notes are on the crystal's structure and ground state.", "The magnetic order is undecided, since the lowest states are too close to rank with confidence.", "The gap depends on the order: in r²SCAN+U and on the same k-points, another state, with a net moment of 4.0 μB per formula unit, has a gap that is 0.11 eV narrower."]}, "run_times": {"this_property": ["HSE06 single point with band energies (48 atoms, 16 k-points, bands at 2 k-points, spin-polarised): 5.3 min on 32 vCPUs (Intel Xeon).", "r²SCAN+U single point with independent-particle optics (48 atoms, 72 k-points, 36-point k-mesh for the optics, 420 bands, k·p interpolation between the k-points, spin-polarised): 8.5 min on 16 vCPUs (Intel Xeon).", "r²SCAN+U single point with independent-particle optics (48 atoms, 72 k-points, 1 k-point for the optics, 146 empty bands, spin-polarised): 5.6 min on 16 vCPUs (AMD EPYC).", "Together these used 6.6 vCPU-hours."]}}